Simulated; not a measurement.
{"formula": "Bi4Se3S3", "space_group": "Pmc2_1", "property": "point defect", "of": {"defect": "S on Se's site", "site": ["Se", "2a", 0, 0.3846, 0.5433]}, "method": {"name": "HSE06 supercell at one k-point, with the atoms held where r²SCAN+rVV10 left them after a search in PBEsol, and corrected for its size", "program": "VASP 6.6.1, with our DFT code for the band gap and the permittivities, and pydefect 0.10.1 for the correction", "known_error": "This sort of defect wasn't checked systematically, but donors' levels deeper than 0.1 eV were 0.3 eV from measured ones on average, and anion vacancies' 0.5 eV."}, "notes": ["Charges from +2 to −2 were calculated, in a supercell of 60 atoms whose images lie 11.3 Å apart. There, at one mean-value k-point, away from Γ, VASP relaxed 18 defect structures with PBEsol, and then, with r²SCAN+rVV10, the best at each charge that the defect held. A relaxation stops, often at its first step in the second functional, once it is predicted to gain under 4 meV more in the first or 8 meV in the second, and that gain is counted. One that runs out of steps may have up to 50 meV left. The size correction (after Kumagai and Oba) uses a static permittivity of 20 to 107 by axis. Of three sites it is on the one that is lowest at a charge of 0, by 0.02 and 0.04 eV in PBEsol. Its other charges were started only there, and on another site its levels may differ.", "An electron that might trap itself beside it wasn't sought. Only the nearest neighbours are listed, so longer bonds may be left out.", "The remaining notes are on the crystal's structure and ground state.", "Without spin–orbit coupling, the gap in r²SCAN+rVV10 of a compound of Pb, Bi or Po can be far wider than the real one, as it is in PbTe and Bi₂Te₃.", "With spin–orbit coupling a gap in r²SCAN+rVV10 is usually too narrow, so it needn't be nearer the real one than the gap without."], "caution": "Some of these results are doubtful; see the notes after them.", "structure": {"cell": {"a": 4.062, "b": 11.312, "c": 11.572}, "sites": [["Bi", "2a", 0, 0.0877, 0], ["Bi", "2a", 0, 0.2911, 0.3265], ["Bi", "2b", 0.5, 0.2114, 0.6505], ["Bi", "2b", 0.5, 0.4215, 0.9702], ["Se", "2a", 0, 0.0469, 0.7099], ["Se", "2a", 0, 0.3846, 0.5433], ["Se", "2b", 0.5, 0.1177, 0.4337], ["S", "2a", 0, 0.3075, 0.8651], ["S", "2b", 0.5, 0.1991, 0.1063], ["S", "2b", 0.5, 0.4456, 0.2738]], "relaxed_in": "r²SCAN+rVV10", "starting_structure": "a calculated one from the Materials Project"}, "values": {"host_band_gap_eV": 1.68, "stable_charges": null, "transition_levels": [{"charges": "+2/0", "above_valence_band_eV": null, "below_conduction_band_eV": null}]}, "ground_state": {"method": "r²SCAN+rVV10", "program": "our DFT code", "energy_above_hull_meV_per_atom": 11, "magnetic_order": "none"}, "notes_on_the_results": {"notes": ["VASP then ran HSE06 on two of the defect's structures and on the perfect cell, with the atoms held. Those are the states that were stable in r²SCAN or might become so, and the hybrid hasn't tested any other charge. The valence-band top is the perfect cell's highest level, moved by r²SCAN's step from its k-point to the true top, and the gap of 1.7 eV is HSE06's by our DFT code. These values leave out spin–orbit coupling, which narrows the ground state's gap by 0.51 eV.", "As the Fermi level rises through the gap, the defect's charge seems to go from +2 to 0. (+2/0) isn't settled: at a charge of +1, its electron might trap itself in so polar a crystal, and no distortion that would trap it was calculated. Whatever that state's energy, the charges +2 and 0 cross 0.49 eV above the valence-band top and 1.19 eV below the conduction-band bottom. The charge of 0 may not be stable at all, since the state at a charge of +1 may lie lower. No negative state was found to be stable in the gap.", "Counting from the valence-band top, the study from r²SCAN+rVV10's energies, in the same gap, has (+2/0) unsettled at 0.38 eV.", "At a charge of 0, it has 5 Bi at 2.60 to 3.07 Å, where Se had 5 Bi at 2.72 to 3.11 Å. At a charge of +2, it has 5 Bi at 2.61 to 3.19 Å, where Se had 5 Bi at 2.72 to 3.11 Å, and 2 S atoms have moved 0.7 to 0.9 Å off their sites, and two S have formed a bond of 2.09 Å."]}, "run_times": {"this_property": ["Our DFT code, r²SCAN single point, 2 runs (20 atoms): 25 s (20 k-points) and 49 s (84 k-points) on 4 vCPUs (AMD EPYC).", "Our DFT code, r²SCAN single point with band energies, 2 runs (20 atoms, 20 k-points): 19 s (bands at 18 k-points) and 28 s (bands at 59 k-points) on 16 vCPUs (AMD EPYC).", "Our DFT code, r²SCAN single point with band energies, 2 runs (20 atoms): 31 s (20 k-points, bands at 7 k-points) and 41 s (63 k-points, bands at 4 k-points) on 4 vCPUs (AMD EPYC).", "Our DFT code, HSE06 single point with band energies (20 atoms, 32 k-points, bands at 3 k-points): 3.5 min on 32 vCPUs (AMD EPYC).", "Our DFT code, r²SCAN DFPT Γ-point phonons, permittivity and Born charges with their ground state (20 atoms, 40 k-points, further k-points of its own for the field's response): 5.7 min on 16 vCPUs (AMD EPYC).", "pydefect, finite-size charge corrections, 15 runs: 2 to 4 s each on 4 vCPUs, summing to 41 s.", "Its runs, timed or not, include those on the perfect crystal, and the semilocal search for the defect's structures."]}}